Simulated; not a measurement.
{"formula": "HfTe5", "space_group": "Cmcm", "property": "dilute substitutional solute", "of": {"solute": "Al"}, "method": {"name": "r²SCAN+rVV10 supercell, relaxed in a fixed cell and corrected for its strain", "program": "dft", "known_error": "In pure non-magnetic metals, plain r²SCAN missed 22 measured heats of solution by 0.13 eV on average and up to 0.5, 32 changes of volume by 0.6 Å³ and up to 3.8, with transition metals' the worst, and 18 bindings with a vacancy by 0.07 eV and up to 0.2, and all three heats at saturation were 0.3 to 0.7 eV too high; no compound was checked."}, "notes": ["One atom of Al took the place of one of Hf or Te in a supercell of 60 atoms that repeats every 12.4 Å, and the atoms were relaxed in the fixed cell. Each of four unlike sites was calculated.", "An element's sites are numbered in the order in which the structure lists them.", "The values leave out spin–orbit coupling."], "caution": "Some of these results are doubtful; see the notes after them.", "values": {"replaces": "Hf", "heat_of_solution_from_its_element_eV": 0.13, "chemical_potential_of_the_replaced_atom_for_that_heat_from_its_element_eV": -3.02, "heat_of_solution_at_saturation_eV": 1.47, "change_of_volume_Å3_per_solute_atom": 2.1}, "structure": {"cell": {"a": 3.997, "b": 14.731, "c": 13.71}, "sites": [["Hf", "4c", 0, 0.184, 0.25], ["Te", "4c", 0, 0.8335, 0.25], ["Te", "8f", 0, 0.2891, 0.0657], ["Te", "8f", 0, 0.4294, 0.6495]], "relaxed_in": "r²SCAN+rVV10", "starting_structure": "a measured one from the Crystallography Open Database"}, "ground_state": {"method": "r²SCAN+rVV10", "program": "dft", "energy_above_hull_meV_per_atom": 0, "magnetic_order": "none"}, "notes_on_the_results": {"notes": ["Its heat of solution on Hf is 0.13 eV, counted from fcc Al (space group Fm-3m). That is for the growth of the host that favours the solute most, with a chemical potential, counted from the element at 0 K, of −3.02 eV for Hf, in equilibrium with elemental Te. The heat would be 0.51 eV on Te2, 1.85 eV on Te3 and 2.19 eV on Te1, in the growth that favours each. So those differences needn't be site preferences. The Al prefers the site of Hf to that of Te2 by 0.41 eV where the host is grown poorest in Hf, and the site of Hf to that of Te2 by 0.26 eV where it is poorest in Te. At saturation the heat on Hf is 1.47 eV, with chemical potentials, counted from the elements at 0 K, of −1.34 eV for Al and −3.02 eV for Hf, in equilibrium with elemental Te and solid Al₂Te₅ from the Materials Project. The higher the heat at saturation, the less dissolves.", "With the Al on Hf, relaxing moves the nearest atoms: 8 Te by between 0.52 Å inwards and 0.51 Å outwards. The Al ends 0.63 Å off the site, and as nearest neighbours has 6 Te at 2.71 to 3.01 Å. By the cell's stress and the host's bulk modulus, each atom of Al would swell the crystal by 2.1 Å³, or 6% of a mean atom's volume. This state has no moments, and no run started with one on the solute.", "On Te2 the Al would change the volume by −0.3 Å³, ends 0.78 Å off the site, and has 2 Te at 2.66 Å and 1 Hf at 2.73 Å. On Te3 it would change the volume by +1.0 Å³, ends 2.22 Å off the site, and has 4 Te at 2.87 to 3.12 Å. On Te1 it would change the volume by −1.7 Å³, and has 4 Te at 2.72 to 3.46 Å and 2 Hf at 2.90 Å.", "No site between the atoms was calculated. Each cell was relaxed again after the Al had been pushed 0.3 Å off its place, so that no symmetry could hold it. That lowered the cell's energy by 0.45 eV for the lone Al on Hf, 0.26 eV for the lone Al on Te3 and 0.09 eV for the lone Al on Te1, and the results above are for those forms. A lower form may still have been missed. Zero-point motion and the entropy of vibrations are left out.", "Only the neutral solute was calculated. The host's bands only touch or overlap slightly, so the real crystal may have a gap, and a charged solute may then cost less.", "The remaining notes are on the crystal's structure and ground state.", "The ground state's bands, in r²SCAN+rVV10, touch or overlap only slightly, and that functional can close a real gap.", "Spin–orbit coupling takes the ground state's density of states at the Fermi level from 0.04 to 0.01 per eV per atom."]}, "run_times": {"this_property": ["Choice of a supercell: 5 s on 16 vCPUs (Intel Xeon).", "r²SCAN+rVV10 single point (12 atoms, 360 k-points): 38 s on 16 vCPUs (AMD EPYC).", "r²SCAN+rVV10 single point, 10 runs: from 49 s (12 atoms, 360 k-points) to 4.7 min (60 atoms, 72 k-points) on 16 vCPUs (AMD EPYC), summing to 30 min.", "r²SCAN+rVV10 relaxation in a fixed cell, 15 runs (60 atoms, 8 k-points): from 62 s (6 steps) to 3.9 min (13 steps) on 16 vCPUs (AMD EPYC), summing to 28 min.", "Together these used 16 vCPU-hours.", "Its runs, timed or not, include those on the perfect crystal, but not any shared ones behind its elements' energies and its competing phases."]}}